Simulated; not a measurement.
{"formula": "NiMn2Se4", "space_group": "C2/m", "property": "magnetic ground state among collinear orders", "method": {"name": "r²SCAN", "program": "dft", "known_error": "On metals of V to Ni other than oxides and halides in our tests, it told rightly whether a magnet has a net moment or is an antiferromagnet in 82 of 96, made strong magnets' net moments 14% too large on average, and gave moments to 13 of 22 that have no magnetic order. Its competing phases and elements may have used any of our builds. Put on one zero, their energies agreed within 0.13 meV per atom in nine of ten, but about one magnetic run in fifty ended in another state."}, "notes": ["The moments are spins alone, and a site's is that within a sphere whose radius is about 0.4 of its atom's shortest bond.", "A label such as Se1 counts that element's sites, in the structure's order.", "The polarisation is averaged over about 0.1 eV.", "Moments that are too large can reverse the polarisation's sign, as they do in iron.", "In our tests r²SCAN made most magnetic metals' net moments too large, a few by over half. A weak moment can be several times too large, and even a large one may not be real.", "Without a U, r²SCAN can turn an insulating sulfide or selenide with moments into a metal, as r²SCAN did GaV₄S₈ in our tests, though most such metals had no gap in HSE06 either."], "caution": "Some of these results are doubtful; see the notes after them.", "values": {"magnetic_order": "ferrimagnetic", "kind_of_order_is_decided_in_this_method": true, "net_moment_μB_per_formula_unit": 6.01, "magnetisation_T": 0.53, "site_moments_μB": {"Ni": -1.17, "Mn": 3.82, "Se1": -0.19, "Se2": -0.15}, "spin_polarisation_at_fermi_level_percent": 87, "list_of_orders": [{"order": "parallel spins on Mn with Ni opposed", "energy_meV_per_magnetic_atom": 0}, {"order": "spins opposed in none of the Mn–Mn pairs at 3.48 Å, all at 3.88 Å and none at 5.96 Å", "energy_meV_per_magnetic_atom": 61}, {"order": "spins opposed in all of the Mn–Mn pairs at 3.48 Å, none at 3.88 Å and none at 5.96 Å", "energy_meV_per_magnetic_atom": 84}, {"order": "spins opposed in all of the Mn–Mn pairs at 3.48 Å, all at 3.88 Å and all at 5.96 Å", "energy_meV_per_magnetic_atom": 87}]}, "structure": {"cell": {"a": 12.894, "b": 3.668, "c": 6.366, "beta": 117.73}, "sites": [["Ni", "2a", 0, 0, 0], ["Mn", "4i", 0.2603, 0, 0.2777], ["Se", "4i", 0.1146, 0, 0.4474], ["Se", "4i", 0.3709, 0, 0.0267]], "relaxed_in": "r²SCAN", "starting_structure": "a calculated one from the Alexandria database"}, "ground_state": {"method": "r²SCAN", "program": "dft", "energy_above_hull_meV_per_atom": 33}, "notes_on_the_results": {"notes": ["By their coarse meshes of k-points, the list's energies can be several meV off.", "Another structure of this formula, one from Alexandria in space group Fd-3m, lies 18 meV per atom below the crystal.", "Spins are opposed in all of the Mn–Ni pairs at 2.98 Å and in none of the Mn–Mn pairs at 3.48 Å.", "This is the lowest state found from 15 collinear starts. The list's distances and energies, per Ni or Mn atom, are from rougher runs with fewer k-points, on the structure relaxed from parallel spins. With the two compared states relaxed and with the full k-points, the best other state whose large spins aren't parallel lies 56 meV per Ni or Mn atom higher. The list leaves out further states, from +92 up.", "The minority spin has a gap of 0.91 eV, with the Fermi level within 0.05 eV of its lower edge."]}}